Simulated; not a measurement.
{"formula": "Sr3AlP3", "space_group": "Cmce", "property": "point defect", "of": {"defect": "interstitial H"}, "method": {"name": "DD-RSH-CAM supercell at one k-point, with the atoms held where r²SCAN+rVV10 left them after a search in PBEsol, and corrected for its size", "program": "VASP 6.6.1, with our DFT code for the band gap and the permittivities, and pydefect 0.10.1 for the correction", "known_error": "Hydrogen's levels were 0.13 eV from measured ones on average in eight semiconductors."}, "notes": ["Charges from +1 to −1 were calculated, in a supercell of 56 atoms whose images lie 9.9 Å apart. There, at one mean-value k-point, away from Γ, VASP relaxed twelve defect structures with PBEsol, and then, with r²SCAN+rVV10, the best at each charge that the defect held. A relaxation stops, often at its first step in the second functional, once it is predicted to gain under 4 meV more in the first or 8 meV in the second, and that gain is counted. One that runs out of steps may have up to 50 meV left. The size correction (after Kumagai and Oba) uses a static permittivity of 14.5 to 16.3 by axis.", "VASP then ran DD-RSH-CAM on four of the defect's structures and on the perfect cell, with the atoms held. Those are the states that were stable in r²SCAN or might become so, and the hybrid hasn't tested any other charge. The valence-band top is the perfect cell's highest level, moved by r²SCAN's step from its k-point to the true top, and the gap of 2.0 eV is DD-RSH-CAM's by our DFT code. DD-RSH-CAM's share of exact exchange falls from 100% at short range to 14% at long range, which is the inverse of the crystal's electronic permittivity, and is half way between at 0.4 Å.", "Only its likeliest places were calculated, so a lower one may have been missed. Only the nearest neighbours are listed, so longer bonds may be left out.", "The remaining notes are on the crystal's structure and ground state.", "The gap in r²SCAN+rVV10 is typically 20 to 30% too narrow, by our tests."], "caution": "The crystal's structure or ground state is in some doubt; see the notes after the results.", "values": {"host_band_gap_eV": 2.01, "stable_charges": [1, -1], "transition_levels": [{"charges": "+1/-1", "above_valence_band_eV": 1.57, "below_conduction_band_eV": 0.44}]}, "structure": {"cell": {"a": 18.642, "b": 6.435, "c": 12.372}, "sites": [["Sr", "8f", 0, 0.1688, 0.1529], ["Sr", "16g", 0.1772, 0.1848, 0.8684], ["Al", "8d", 0.4159, 0, 0], ["P", "8f", 0, 0.2075, 0.4003], ["P", "16g", 0.1576, 0.2004, 0.6189]], "relaxed_in": "r²SCAN+rVV10", "starting_structure": "a calculated one from the Alexandria database"}, "ground_state": {"method": "r²SCAN+rVV10", "program": "our DFT code", "energy_above_hull_meV_per_atom": 0, "magnetic_order": "none"}, "notes_on_the_results": {"notes": ["As the Fermi level rises through the gap, the defect's charge goes from +1 to −1. (+1/−1) lies 1.57 eV above the valence-band top and 0.44 eV below the conduction-band bottom. It takes more than one electron at once (negative U), and there the charge 0 lies 0.41 eV higher by a hydrogen-like estimate.", "Counting from the valence-band top, the study from r²SCAN+rVV10's energies, in HSE06's gap of 1.8 eV, has (+1/−1) at 1.37 eV. That puts (+1/−1) 0.42 eV below HSE06's conduction-band bottom.", "At a charge of +1, it has 1 P at 1.45 Å. At a charge of −1, it has 4 Sr at 2.44 to 2.49 Å and 4 P at 2.90 to 2.97 Å.", "The remaining notes are on the crystal's structure and ground state.", "Learned potentials relaxed some other structures of this formula and put them higher, and DFT didn't calculate them, so one may still be lower."]}, "run_times": {"this_property": ["Our DFT code, r²SCAN DFPT permittivity and Born charges with their ground state (28 atoms, 45 k-points, further k-points of its own for the field's response): 1.9 min on 16 vCPUs (AMD EPYC).", "Our DFT code, RPA@r²SCAN dielectric matrix at one q-point with its ground state (28 atoms, 3 k-points, 3,096 empty bands, 100 eV screening cutoff): 4.3 min on 16 vCPUs (AMD EPYC).", "Our DFT code, DD-RSH-CAM single point (28 atoms, 12 k-points): 1.7 min on 32 vCPUs (AMD EPYC).", "Our DFT code, r²SCAN single point (28 atoms, 12 k-points): 15 s on 4 vCPUs (AMD EPYC).", "Our DFT code, r²SCAN single point (28 atoms, 48 k-points): 19 s on 16 vCPUs (AMD EPYC).", "Our DFT code, r²SCAN single point with band energies (28 atoms, 12 k-points, bands at 31 k-points): 17 s on 16 vCPUs (AMD EPYC).", "Our DFT code, r²SCAN single point with band energies (28 atoms, 12 k-points, bands at 4 k-points): 19 s on 4 vCPUs (AMD EPYC).", "Our DFT code, HSE06 single point (28 atoms, 12 k-points): 90 s on 32 vCPUs (AMD EPYC).", "Our DFT code, r²SCAN single point with band energies (28 atoms, 45 k-points, bands at 4 k-points): 10 s on 16 vCPUs (AMD EPYC).", "Our DFT code, r²SCAN DFPT Γ-point phonons, permittivity and Born charges with their ground state (28 atoms, 45 k-points, further k-points of its own for the field's response): 3.6 min on 16 vCPUs (AMD EPYC).", "pydefect, finite-size charge corrections, 20 runs: 2 to 7 s each on 4 vCPUs (AMD EPYC), summing to 73 s.", "Its runs, timed or not, include those on the perfect crystal, and the semilocal search for the defect's structures."]}}